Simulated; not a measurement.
{"formula": "Mo2CrGa", "space_group": "Ama2", "property": "magnetocrystalline anisotropy and orbital moments", "method": {"name": "r²SCAN with spin–orbit coupling, in the projected form, by second variation, summed by tetrahedra, without the spins' canting", "program": "dft", "known_error": "On 20 ferromagnetic metals in our tests, given their measured structures and orders, it had the measured easy direction for 16 and the anisotropy constant within a factor of two for 10, but another order can reverse its sign. r²SCAN has no unique form for spins that can tilt. On 60 random magnets with small cells, in the DFT code but with smearing, older PAW data and coarser k-meshes, the spin–orbit part in its multicollinear form, which we trust less, differed from the projected form's by a median of 21%, and had the other sign for 6."}, "notes": ["The anisotropy is for 0 K, and includes the dipolar energy. We haven't tested the orbital moments against measurements.", "An element's sites are numbered as they come in the structure.", "The remaining notes are on the crystal's structure and ground state.", "r²SCAN puts the magnetic metals Cr, Fe and Co too low in energy beside many of their compounds, so one that has been made can seem unstable, most of all where that element is among its competing phases.", "r²SCAN can give a metal moments that are too large, or that the real one lacks, and can choose the wrong order."], "structure": {"cell": {"a": 4.904, "b": 6.813, "c": 6.858}, "sites": [["Mo", "4a", 0, 0, 0], ["Mo", "4b", 0.25, 0.1242, 0.3696], ["Cr", "4b", 0.25, 0.3735, 0.118], ["Ga", "4b", 0.25, 0.2422, 0.7465]], "relaxed_in": "r²SCAN", "starting_structure": "a calculated one from the Open Quantum Materials Database"}, "values": {"anisotropy_constant_MJ_per_m3": 0.37, "anisotropy_energy_meV_per_magnetic_atom": 0.13, "easy_axis": "c", "hard_axis": "a", "direction_is_clear_of_the_k_point_error": true, "orbital_moments_μB": {"spins along c": {"Mo2": -0.001, "Cr": -0.007}, "spins along b": {"Mo2": -0.002, "Cr": -0.004}}}, "ground_state": {"method": "r²SCAN", "program": "dft", "energy_above_hull_meV_per_atom": 99, "magnetic_order": "antiferromagnetic"}, "notes_on_the_results": {"notes": ["In the calculated order, spins are opposed in all of the Cr–Cr pairs at 3.00 Å. The real crystal's pattern can be another.", "Spin–orbit coupling is added to the collinear state by second variation. In r²SCAN the spin moments within atomic spheres are Mo2 ±0.31, Cr ±1.77 μB. The magnetic atoms are taken to be those of Cr.", "The easiest direction is c. Spins along b cost 0.131 meV per magnetic atom more, and along a, the hardest, 0.220. The barrier between the first two is K = 0.366 MJ/m³, to within about 0.022 from the k-points and how they are summed.", "In meV per magnetic atom, the energy along b less that along c is made of +0.125 from spin–orbit coupling in second variation with smearing, +0.000 from removing the smearing and +0.006 from the dipolar fields between the atoms (without a sample's shape). Half the change in each element's spin–orbit energy is Mo +0.071, Cr +0.039, Ga +0.015. That splits what two elements cause together equally between them, and would add up to the first part if second order were exact.", "Orbital moments are means over a site's atoms, projected on orthogonalised (Löwdin) atomic orbitals, in second variation, and positive where parallel to the atom's spin.", "The dipolar part is summed over the spin density of the run without spin–orbit coupling. It leaves out each atom's field on itself, taking an atom to be all the points that lie nearest to it. With touching spheres as the atoms, it would be +0.005 meV per magnetic atom, in place of +0.006.", "In its projected form, r²SCAN sees the spin density only along the direction that is being tested, so a tilt of the spins away from that direction has no exchange field. Symmetry lets the spins cant when they lie along some of these directions. The projected form leaves out the energy of that canting, which can exceed the whole anisotropy, and reverse its sign.", "The finest k-mesh has 10,368 points. The directions' energies are summed on it by tetrahedra, which have no smearing but converge more slowly with the k-mesh. The density, the spin and orbital moments and the elements' shares have a Gaussian smearing of 0.1 eV. The PAW data and the cutoff, of 528 eV, are the defaults of the DFT code."]}, "run_times": {"this_property": ["r²SCAN single point (8 atoms, 384 k-points, spin-polarised): 33 s on 8 vCPUs (Intel Xeon).", "NumPy and SciPy, dipolar sum over the spin density: 3 s on 8 vCPUs (Intel Xeon).", "r²SCAN single point with force-theorem magnetic anisotropy, continued from the converged state, 2 runs (8 atoms, 384 k-points, spin-polarised): 4.7 min (3,072-point k-mesh for the non-self-consistent bands) and 13 min (10,368-point k-mesh for the non-self-consistent bands) on 8 vCPUs (Intel Xeon).", "Together these used 2.4 vCPU-hours."]}}